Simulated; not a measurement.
{"material": "amorphous SiO₂/largely crystalline HfO₂ with an oxide layer of 50% Li and 50% Mg", "family": "dipole layers between amorphous silica and largely crystalline hafnia", "design": {"dopant": "Li", "codopant": "Mg", "share": 50}, "added_cations_1e14_per_cm2": {"Li": 3.63, "Mg": 3.63}, "method": "Learned potentials made this structure. NEP89 quenched the two films, and PET-MAD relaxed them, and then, with every mass set to 25 u, melted the middle of the stack at 5000 K, held it at 3200 K for 4.5 ps, cooled it to 1400 K in 9 ps and then to 100 K, and relaxed it. r²SCAN at 500 eV (PAW, Γ point, dipole correction) then relaxed it for up to 12 steps, towards 0.12 eV/Å. Atoms tagged 0 stayed where the potentials put them, and those tagged 2 moved as one body. The undoped stacks' and crystalline oxides' values were calculated beforehand in the DFT code, with the same PAW files. A threshold shift is the vacuum step of a blank, which is the same stack with a layer of HfO₂, less this stack's.", "check_against_measurements": "This method missed its check: for six elements, differences between mean shifts were 0.32 V off, where 0.25 was allowed and predicting no change gives 0.44. That supports a large change's direction, and not its size. The other quantities are unchecked. No measured shift was compared for Li.", "limits": "There is no silicon channel, gate metal or fixed charge, and the layer was put at the interface by hand. The potentials have no explicit long-range electrostatics. PET-MAD's energies favour large dipoles more than r²SCAN's do, so it probably exaggerates differences between layers. The slab's free faces can set its gap. The melt's height is fixed by an assumed volume for each oxide, which the added thickness mostly repeats.", "note": "This is one small glass. Its step scatters from glass to glass by 0.6 to 1.2 V, depending on the layer, so only the mean of many is a prediction. A state's shares are as the DFT code divides it among the atoms, and another division would give other shares.", "zero_of_the_shifts": "The blank only adds HfO₂ to HfO₂, which should shift nothing, yet its vacuum step lies 0.26 ± 0.05 V from that of the stack with no layer, for an unknown cause. So the zero of these shifts is unsure by about that much, and those from the blank were mostly more negative than the measured ones.", "threshold_shift_of_all_cells_V": {"mean": -0.678, "standard_error": 0.085, "cells": 128, "mean_from_the_stack_with_no_layer": -0.414}, "r2SCAN": {"vacuum_step_hafnia_less_silica_eV": -1.601, "slab_gap_eV": 3.522, "highest_filled_state_shares": {"Si": 0.03, "O": 0.94, "Hf": 0.0, "Li": 0.03, "Mg": 0.0}, "lowest_empty_state_shares": {"Si": 0.0, "O": 0.4, "Hf": 0.6, "Li": 0.0, "Mg": 0.0}, "threshold_shift_V": 0.228, "largest_force_left_eV_per_angstrom": 0.085, "dopants": {"Li": {"effective_coordination_number": 3.21, "oxygen_bond_angstrom": 2.004, "share_of_its_oxygens_on_Si": 0.71, "share_of_its_oxygens_on_Hf": 0.29}, "Mg": {"effective_coordination_number": 3.93, "oxygen_bond_angstrom": 1.99, "share_of_its_oxygens_on_Si": 0.67, "share_of_its_oxygens_on_Hf": 0.6}}, "Si_O_Si_bridges": 42, "oxygens_on_one_Si": 12, "O_O_bonds": 0}, "structure_from_the_learned_potentials": {"cell_angstrom": [10.5, 10.5, 27.0], "elements": "Si Si Si O Si O Si O O O O Si Si Si Si O O Si O Si Si O O Si O Si O O Si O O Si O Si O Si Si O Si Si Si O O O O O O O O Si O O O O Si O O O O O O O O O O O O O O O O O O Hf Hf O O O O O O O O O Hf O O O O O O O O Hf O O O Hf O Hf O O Hf O Hf Hf Hf O O O Hf O O Hf Hf O O Hf O O Hf Hf O O O Hf Hf O O Hf Hf O Hf O O O O Hf Hf O O Hf O O O Li Li Li Mg O O Mg O Mg O Mg O Li", "tags": "10111100011101110101110110100110100001000111000001010100100100000101011121111211211122212221211122121122112222222211222211212111121121211212122111111111111111", "positions_angstrom": [[1.288, 8.248, 12.859], [4.583, 10.281, 5.942], [6.623, 7.372, 10.813], [1.312, 1.35, 11.177], [9.163, 7.326, 14.47], [8.287, 3.915, 9.903], [7.96, 3.932, 8.327], [3.571, 0.845, 5.184], [2.392, 4.998, 7.446], [1.543, 4.063, 11.951], [5.765, 6.856, 9.512], [6.258, 7.243, 13.748], [2.43, 1.911, 5.701], [2.26, 2.518, 11.905], [5.048, 2.726, 10.357], [3.014, 0.465, 9.598], [4.439, 0.126, 7.545], [1.798, 5.232, 13.089], [9.932, 1.533, 7.2], [7.342, 4.496, 11.088], [8.4, 9.854, 10.69], [7.068, 8.879, 10.496], [4.771, 2.489, 8.722], [1.661, 10.423, 10.365], [5.758, 4.238, 10.616], [3.667, 1.329, 8.346], [2.966, 6.119, 9.599], [2.744, 3.464, 5.272], [8.448, 7.494, 6.498], [6.157, 5.732, 14.35], [2.666, 2.114, 13.41], [3.612, 7.319, 6.229], [1.432, 6.661, 12.33], [7.721, 10.218, 5.76], [0.664, 5.128, 5.58], [2.115, 6.365, 8.277], [6.062, 6.389, 7.967], [7.67, 3.721, 12.45], [2.249, 4.91, 5.821], [8.604, 1.15, 8.054], [9.87, 1.815, 5.596], [3.554, 2.879, 10.989], [0.863, 9.622, 9.125], [9.487, 8.619, 10.372], [9.361, 3.34, 5.259], [0.924, 1.578, 5.131], [7.606, 2.42, 7.869], [9.434, 7.773, 7.776], [8.337, 8.736, 5.458], [10.372, 8.267, 9.047], [4.711, 6.505, 7.107], [5.972, 1.641, 10.995], [7.852, 10.403, 7.373], [10.319, 8.177, 13.634], [9.651, 4.77, 6.002], [9.295, 4.494, 7.575], [0.713, 6.854, 9.096], [6.132, 10.405, 5.415], [3.072, 6.178, 5.172], [8.303, 0.047, 12.13], [4.128, 8.732, 5.642], [7.008, 7.414, 7.192], [8.808, 6.131, 5.668], [6.715, 4.896, 7.957], [2.352, 7.602, 7.238], [4.554, 3.421, 16.124], [8.712, 0.802, 5.017], [1.56, 9.284, 11.601], [2.51, 1.845, 7.328], [8.738, 0.566, 9.583], [5.718, 7.317, 12.181], [9.113, 5.746, 14.63], [8.697, 1.732, 21.91], [2.947, 6.881, 17.884], [8.392, 10.49, 17.81], [6.824, 7.035, 16.486], [7.092, 10.277, 16.148], [8.666, 3.483, 19.955], [2.067, 8.763, 18.062], [9.846, 3.319, 16.344], [1.012, 8.718, 21.983], [4.566, 8.78, 18.238], [7.251, 5.231, 18.105], [2.02, 1.686, 18.212], [4.821, 5.221, 20.44], [8.7, 8.725, 21.919], [8.664, 10.472, 19.963], [3.32, 5.332, 13.652], [5.941, 3.474, 20.143], [3.451, 1.725, 21.922], [8.669, 6.983, 19.954], [7.326, 1.766, 17.717], [0.696, 6.977, 20.154], [3.293, 3.357, 17.845], [4.566, 1.722, 18.28], [9.776, 5.374, 18.014], [3.452, 8.716, 21.91], [7.41, 6.974, 21.536], [2.011, 5.062, 17.933], [10.076, 5.229, 20.441], [7.124, 3.727, 16.069], [4.2, 6.761, 16.357], [7.405, 3.478, 21.536], [3.417, 6.954, 19.962], [8.356, 7.056, 17.842], [3.27, 0.026, 17.832], [10.077, 8.724, 20.453], [3.411, 10.478, 19.965], [3.412, 3.465, 19.956], [3.45, 5.212, 21.916], [10.077, 1.726, 20.448], [1.01, 1.727, 21.978], [1.007, 5.227, 21.974], [7.408, 10.476, 21.544], [5.788, 8.799, 16.602], [7.65, 6.116, 11.107], [0.689, 3.476, 20.157], [2.161, 10.472, 21.553], [6.261, 8.722, 21.967], [0.69, 10.474, 20.17], [8.4, 3.537, 17.778], [5.803, 5.267, 16.61], [6.256, 5.225, 21.965], [2.366, 8.565, 14.008], [8.697, 5.233, 21.906], [0.622, 4.986, 16.376], [6.021, 1.682, 16.076], [9.867, 8.722, 18.304], [9.832, 0.072, 16.366], [2.16, 6.968, 21.546], [0.597, 8.863, 16.665], [1.915, 3.24, 16.212], [4.82, 1.726, 20.446], [0.995, 4.87, 14.41], [6.258, 1.731, 21.969], [9.791, 1.727, 18.36], [5.294, 8.268, 14.559], [4.828, 8.72, 20.443], [0.591, 1.682, 16.797], [5.936, 10.475, 20.159], [1.829, 0.042, 16.227], [2.161, 3.472, 21.544], [5.942, 6.971, 20.145], [4.551, 5.111, 18.28], [7.764, 7.917, 13.824], [1.425, 5.847, 10.59], [2.96, 10.409, 14.58], [4.414, 5.647, 10.434], [3.186, 3.51, 14.654], [6.634, 1.608, 14.272], [4.533, 0.084, 16.193], [7.22, 1.71, 12.404], [9.339, 7.829, 16.035], [3.583, 7.138, 14.54], [1.388, 6.966, 16.378], [7.719, 4.427, 14.267], [7.284, 8.795, 18.165], [7.726, 10.117, 14.038]]}, "structure_after_r2SCAN": {"cell_angstrom": [10.5, 10.5, 27.0], "elements": "Si Si Si O Si O Si O O O O Si Si Si Si O O Si O Si Si O O Si O Si O O Si O O Si O Si O Si Si O Si Si Si O O O O O O O O Si O O O O Si O O O O O O O O O O O O O O O O O O Hf Hf O O O O O O O O O Hf O O O O O O O O Hf O O O Hf O Hf O O Hf O Hf Hf Hf O O O Hf O O Hf Hf O O Hf O O Hf Hf O O O Hf Hf O O Hf Hf O Hf O O O O Hf Hf O O Hf O O O Li Li Li Mg O O Mg O Mg O Mg O Li", "tags": "10111100011101110101110110100110100001000111000001010100100100000101011121111211211122212221211122121122112222222211222211212111121121211212122111111111111111", "positions_angstrom": [[1.361, 8.335, 12.651], [4.583, 10.281, 5.942], [6.635, 7.414, 10.699], [1.188, 1.489, 10.908], [9.314, 7.374, 14.256], [8.303, 3.913, 9.889], [7.96, 3.932, 8.327], [3.571, 0.845, 5.184], [2.392, 4.998, 7.446], [1.416, 4.161, 11.705], [5.729, 6.907, 9.463], [6.422, 7.266, 13.54], [2.43, 1.911, 5.701], [2.139, 2.613, 11.682], [5.017, 2.792, 10.333], [3.024, 0.473, 9.589], [4.439, 0.126, 7.545], [1.941, 5.384, 12.684], [9.932, 1.533, 7.2], [7.345, 4.551, 11.03], [8.441, 9.87, 10.667], [7.109, 8.92, 10.425], [4.771, 2.489, 8.722], [1.594, 10.519, 10.217], [5.759, 4.284, 10.608], [3.667, 1.329, 8.346], [2.903, 6.073, 9.633], [2.744, 3.464, 5.272], [8.448, 7.494, 6.498], [6.302, 5.757, 14.128], [2.504, 2.197, 13.191], [3.612, 7.319, 6.229], [1.317, 6.775, 12.064], [7.721, 10.218, 5.76], [0.664, 5.128, 5.58], [2.115, 6.365, 8.277], [6.062, 6.389, 7.967], [7.761, 3.781, 12.367], [2.249, 4.91, 5.821], [8.604, 1.15, 8.054], [9.87, 1.815, 5.596], [3.494, 2.986, 10.877], [0.82, 9.686, 8.993], [9.536, 8.645, 10.361], [9.361, 3.34, 5.259], [0.924, 1.578, 5.131], [7.606, 2.42, 7.869], [9.434, 7.773, 7.776], [8.337, 8.736, 5.458], [10.379, 8.3, 9.003], [4.711, 6.505, 7.107], [5.891, 1.687, 11.009], [7.852, 10.403, 7.373], [10.49, 8.328, 13.597], [9.651, 4.77, 6.002], [9.295, 4.494, 7.575], [0.707, 6.889, 9.052], [6.132, 10.405, 5.415], [3.072, 6.178, 5.172], [8.359, 0.086, 12.095], [4.128, 8.732, 5.642], [7.008, 7.414, 7.192], [8.808, 6.131, 5.668], [6.715, 4.896, 7.957], [2.352, 7.602, 7.238], [4.542, 3.533, 15.771], [8.712, 0.802, 5.017], [1.52, 9.443, 11.47], [2.51, 1.845, 7.328], [8.765, 0.59, 9.578], [5.721, 7.34, 12.048], [9.454, 5.78, 14.472], [8.737, 1.836, 21.55], [2.955, 6.97, 17.499], [8.451, 10.58, 17.482], [6.8, 7.119, 16.226], [7.134, 10.393, 15.877], [8.707, 3.586, 19.596], [2.09, 8.874, 17.682], [9.835, 3.41, 15.938], [1.052, 8.822, 21.624], [4.569, 8.834, 17.877], [7.274, 5.315, 17.808], [2.046, 1.756, 17.854], [4.862, 5.324, 20.08], [8.741, 8.828, 21.56], [8.704, 10.575, 19.604], [3.537, 5.503, 12.858], [5.981, 3.577, 19.784], [3.491, 1.828, 21.562], [8.71, 7.086, 19.595], [7.367, 1.856, 17.45], [0.737, 7.08, 19.795], [3.29, 3.453, 17.502], [4.605, 1.832, 17.907], [9.797, 5.441, 17.682], [3.493, 8.819, 21.55], [7.451, 7.077, 21.177], [2.019, 5.153, 17.595], [10.117, 5.332, 20.082], [7.131, 3.796, 15.825], [4.13, 6.711, 15.918], [7.446, 3.581, 21.176], [3.458, 7.057, 19.602], [8.351, 7.135, 17.541], [3.278, 0.108, 17.467], [10.117, 8.827, 20.093], [3.452, 10.581, 19.606], [3.452, 3.568, 19.597], [3.491, 5.315, 21.556], [10.118, 1.829, 20.089], [1.05, 1.83, 21.619], [1.048, 5.33, 21.614], [7.449, 10.579, 21.184], [5.852, 8.926, 16.308], [7.673, 6.163, 10.985], [0.729, 3.579, 19.798], [2.202, 10.575, 21.194], [6.302, 8.825, 21.608], [0.73, 10.577, 19.81], [8.445, 3.632, 17.457], [5.809, 5.343, 16.306], [6.296, 5.328, 21.606], [2.557, 8.586, 13.682], [8.738, 5.336, 21.547], [0.639, 5.078, 16.023], [6.037, 1.8, 15.85], [9.908, 8.871, 17.962], [9.826, 0.181, 15.966], [2.201, 7.071, 21.187], [0.609, 8.967, 16.302], [1.903, 3.314, 15.907], [4.86, 1.829, 20.086], [1.519, 5.053, 14.187], [6.298, 1.834, 21.609], [9.845, 1.83, 17.994], [5.486, 8.332, 14.32], [4.869, 8.823, 20.084], [0.616, 1.768, 16.418], [5.976, 10.578, 19.8], [1.848, 0.135, 15.851], [2.201, 3.575, 21.185], [5.983, 7.074, 19.786], [4.56, 5.215, 17.946], [7.96, 7.782, 13.457], [1.166, 5.702, 10.395], [3.047, 10.506, 14.255], [4.245, 5.689, 10.791], [3.129, 3.638, 14.341], [6.752, 1.702, 14.092], [4.562, 0.17, 15.856], [7.289, 1.778, 12.243], [9.274, 7.941, 15.782], [3.806, 7.173, 14.04], [1.314, 7.063, 16.108], [7.936, 4.47, 14.138], [7.316, 8.897, 17.866], [7.901, 10.509, 14.044]]}, "run_times": ["melt and quench of 2 cells with the learned potential PET-MAD, 64 runs (158 atoms): 2,810 to 4,881 s each on 4 vCPUs (AMD EPYC, Intel Xeon).", "r²SCAN relaxation, 128 runs (158 atoms): 86 to 916 s each on 16 vCPUs (AMD EPYC, Intel Xeon).", "HSE06 single point, 4 runs (158 atoms): 367 to 1,049 s each on 16 vCPUs (AMD EPYC, Intel Xeon)."]}